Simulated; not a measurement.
{"formula": "Li2MgBr4", "space_group": "Cmmm", "property": "point defect", "of": {"defect": "interstitial Mg"}, "method": {"name": "r²SCAN supercell at one k-point, searched from several starting structures in PBEsol, corrected for its size, and set against HSE06's band edges", "program": "VASP 6.6.1, with our DFT code for the band edges and the permittivity, and pydefect 0.10.1 for the correction"}, "notes": ["Charges from +2 to 0 were calculated, in a supercell of 56 atoms whose images lie 11.0 Å apart. There, at one mean-value k-point, away from Γ, VASP relaxed 14 defect structures with PBEsol, and then, with r²SCAN, the best at each charge that the defect held. A relaxation stops, often at its first step in the second functional, once it is predicted to gain under 4 meV more in the first or 8 meV in the second, and that gain is counted. One that runs out of steps may have up to 50 meV left. The size correction (after Kumagai and Oba) uses a static permittivity of 9.3 to 10.4 by axis.", "Aligned by the mean electrostatic potential, HSE06's valence-band top lies 0.47 eV below r²SCAN's, and its conduction-band bottom 0.06 eV below r²SCAN's, whose gap is 5.39 eV with the supercell's settings. Unless it is said below, a deep level stays put while those edges move, so its depth changes by that edge's shift.", "Only its likeliest places were calculated, so a lower one may have been missed. Only the nearest neighbours are listed, so longer bonds may be left out. HSE06 often makes so wide a gap too narrow, by a few tenths of an eV or, in the widest, by over 2 eV, so levels may lie further from one edge or both than is given, and one just inside the true gap may be missed. The edges' error also passes into the formation energies of charged states, and of those with a shallow or localised carrier.", "The remaining notes are on the crystal's structure and ground state.", "The gap of a halide in r²SCAN is typically 25 to 35% too narrow, by our tests."], "caution": "Some of these results are doubtful; see the notes after them.", "values": {"host_band_gap_eV": 5.8, "stable_charges": null, "transition_levels": [{"charges": "+2/+1", "above_valence_band_eV": null, "below_conduction_band_eV": null}, {"charges": "+1/0", "above_valence_band_eV": null, "below_conduction_band_eV": null}], "formation_energy_with_fermi_level_at_valence_band_top_eV": {"+2": -6.69, "+1": null, "0": 3.6}, "formation_energy_with_fermi_level_in_mid_gap_eV": -0.88, "growth_for_these_energies": {"favours_the_defect": "most", "chemical_potentials_from_elements_at_0_K_eV": {"Mg": 0.0}, "in_equilibrium_with": ["elemental Mg"]}, "opposite_growth": {"chemical_potentials_from_elements_at_0_K_eV": {"Mg": -2.99}, "in_equilibrium_with": ["Br₂ gas at 1000 K and 1 bar", "solid MgBr₂ from the Materials Project"], "adds_to_formation_energy_eV": 2.99}, "unpaired_electrons": {"+2": 0, "+1": 1, "0": 0}}, "structure": {"cell": {"a": 7.791, "b": 11.025, "c": 3.864}, "sites": [["Li", "4e", 0.25, 0.25, 0], ["Mg", "2c", 0.5, 0, 0.5], ["Br", "4g", 0.2615, 0, 0], ["Br", "4j", 0, 0.2579, 0.5]], "relaxed_in": "r²SCAN", "starting_structure": "a calculated one from the Materials Project"}, "ground_state": {"method": "r²SCAN", "program": "our DFT code", "energy_above_hull_meV_per_atom": 2, "magnetic_order": "none"}, "notes_on_the_results": {"notes": ["The charges' crossing (+2/0) lies 5.14 eV above the valence-band top.", "At a charge of +2, it has 6 Br at 2.66 to 2.71 Å, and one Li atom has moved 4.0 Å away from it. At a charge of 0, it has 6 Br at 2.95 Å. At a charge of +1 the defect has the localised electron. 42% of its orbital is on one Mg, with 47% in all on six Br nearby. The Mg's 6 bonds to Br, of 2.66 to 2.71 Å, lengthen by between 0.17 and 0.28 Å.", "These energies put the crystal 2 meV per atom above its competing phases of other formulas, which is within the functional's error, so it is taken as level with them, which narrows the chemical potentials' range or fixes them.", "The following capture's numbers are only for information, and aren't settled, since the energy of one of its two charges isn't. At a charge of +1 the defect can capture a hole from the valence-band top, which frees 4.49 eV. The atoms then move, and give 1.27 eV to phonons, so the emission peaks at 3.22 eV. Of that relaxation, 0.39 eV is the correction for the cell's size, mostly for the ions' polarisation beyond it. The motion and its forces are only those within the cell. By the forces that set off that motion, the phonons' mean energy is 19 meV. That makes the band 0.36 eV wide at half its height in the cold, and 0.62 eV at 300 K. The classical barrier to capture and the Huang–Rhys factor are too sensitive to the small forces that were left on the initial structure to be given. Any error in HSE06's gap passes into these energies. Stiff modes rule the phonons' mean energy, so a Huang–Rhys factor made from it would be a lower bound. The hole is taken from its band's edge, though by this method it first traps itself in this crystal, by 0.73 eV, which would lower the zero-phonon line by as much. In our tests in GaN, this method's emission peaks were 0.15 to 0.9 eV too low.", "No run was made at a negative charge, since the search stops where PBEsol shows no level of the defect's own for more electrons, so such a state isn't ruled out. At charges of +2 and 0, four of the structures began with this Mg exchanged with a nearby Li. Low-lying results were relaxed at neighbouring charges too. At least one of those runs didn't settle, or rearranged the whole cell, and is left out. The promising ones were relaxed with r²SCAN too, and were to count only where they lay over 0.05 eV below the best other structure. In VASP's runs with r²SCAN, those led to a lower structure than the rest of the search did, by 0.29 eV at +2. At +2 this Mg has taken the place of one Li, and lies 0.04 Å from that site. So the defect is there really Mg on Li's site, with an interstitial Li 4.02 Å away. At +2 that Li has 6 Br at 2.69 to 2.83 Å. No barrier between the forms was calculated, so a higher one may persist, with other levels. With a shallow or a trapped carrier, the defect keeps the form that it has at the charge which binds that carrier. Not every stable charge has that form, and a level between two forms holds only in equilibrium, since the atoms have to change places. The distortions that might trap a carrier at +2 were sought only on the Mg and the atoms nearest it, which needn't include the displaced Li. Once this Mg has the site of one Li, and that atom lies about 4.3 Å away or more, the two are taken as separate defects, and aren't counted here. Those may together cost less.", "Where this defect's charge is +2, an atom has left its site, or a carrier lies some way off, so the defect has no clear centre. The size correction's point charge is then put at whichever of several places, among the defect's parts, makes the correction largest. One point charge describes so extended a defect only roughly, so that energy and its levels are less sure.", "At a charge of +1 the electron is loosely trapped. In our tests such ones came out up to 1.1 eV deeper than in HSE06, so that charge's energy and levels aren't settled.", "These numbers aren't settled, and are only for information. The charges that came out stable are +2, +1 and 0. With the Fermi level at the valence-band top, the formation energy came out at −2.20 eV at a charge of +1. A localised carrier's energy is from an orbital of the distorted cell without it, and moves with its band edge from r²SCAN to HSE06. Counted from the valence-band top, the runs put the level (+2/+1) at 4.49 eV and the level (+1/0) at 5.79 eV.", "Br₂ is taken as no richer than at 1000 K and 1 bar, and all else is at 0 K. With the Fermi level less than 3.34 eV above the valence-band top its energy is below zero, so it would form until it had pushed the Fermi level back.", "The remaining notes are on the crystal's structure and ground state.", "Learned potentials relaxed some other structures of this formula and put them higher, and DFT didn't calculate them, so one may still be lower."], "on_the_method": {"known_error": "This sort of defect wasn't checked systematically, but donors' levels deeper than 0.1 eV were 0.4 eV from measured ones on average, and anion vacancies' 0.6 eV; formation energies were 0.5 eV off for Schottky and Frenkel pairs, nearly all in halides, and a like calculation of neutral oxygen vacancies was 0.8 eV off."}}, "run_times": {"this_property": ["Our DFT code, r²SCAN single point (7 atoms, 54 k-points): 5 s on 4 vCPUs (Intel Xeon).", "Our DFT code, HSE06 single point with band energies (7 atoms, 45 k-points, bands at 1 k-point): 10 s on 16 vCPUs (Intel Xeon).", "Our DFT code, r²SCAN single point with band energies (7 atoms, 128 k-points, bands at 4 k-points): 6 s on 4 vCPUs (Intel Xeon).", "Our DFT code, r²SCAN DFPT Γ-point phonons, permittivity and Born charges with their ground state (7 atoms, 54 k-points, further k-points of its own for the field's response): 15 s on 16 vCPUs (AMD EPYC).", "pydefect, finite-size charge corrections, 19 runs: 2 to 8 s each on 4 vCPUs, summing to 57 s.", "Its runs, timed or not, include those on the perfect crystal, and any on an element, but not those behind its hull of competing phases."]}}